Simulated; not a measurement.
{"formula": "C40H28MnN2O6", "space_group": "P-1", "property": "band gap", "method": {"name": "HSE06, without phonons or spin–orbit coupling", "program": "dft", "known_error": "In our tests on eight chalcogenides of divalent manganese, HSE06 missed the measured gap by 0.3 eV on average, and was about 1 eV too narrow in the one oxide."}, "notes": ["The least direct gap is taken within one spin.", "Coordinates of k are in the reciprocal axes of the conventional cell.", "The remaining notes are on the crystal's structure and ground state.", "r²SCAN+rVV10 can choose the wrong magnetic order, or give one to a crystal that really has none."], "caution": "The crystal's structure or ground state is in some doubt; see the notes after the results.", "values": {"band_gap_eV": 2.05, "gap_type": "between opposite spins", "valence_top_at": "zone-boundary point k = (0, 0.5, 0)", "conduction_bottom_at": "zone-boundary point k = (0, 0.5, 0)", "least_direct_gap_eV": 2.11, "least_direct_gap_at": "zone-boundary point k = (0, 0.5, 0)"}, "structure": {"cell": {"a": 8.169, "b": 9.86, "c": 10.712, "alpha": 111.65, "beta": 96.5, "gamma": 107.79}, "sites": [["N", "2i", 0.2554, 0.0672, 0.9263], ["H", "2i", -0.0148, 0.4363, 0.1043], ["H", "2i", 0.0606, 0.1135, 0.7184], ["H", "2i", 0.0807, 0.9235, 0.5168], ["H", "2i", 0.1043, 0.3551, 0.9232], ["H", "2i", 0.1765, 0.7215, 0.5438], ["H", "2i", 0.2103, 0.8371, 0.799], ["H", "2i", 0.2626, 0.8295, 0.1151], ["H", "2i", 0.3249, 0.301, 0.0536], ["H", "2i", 0.3448, 0.0547, 0.4096], ["H", "2i", 0.4063, 0.5924, 0.7291], ["H", "2i", 0.3609, 0.6196, 0.9665], ["H", "2i", 0.4623, 0.5633, 0.1831], ["H", "2i", 0.4836, 0.1045, 0.2364], ["H", "2i", 0.492, 0.8301, 0.342], ["Mn", "1a", 0, 0, 0], ["C", "2i", 0.0203, 0.2033, 0.7052], ["C", "2i", 0.0062, 0.5434, 0.1937], ["C", "2i", 0.0454, 0.3401, 0.8206], ["C", "2i", 0.0592, 0.8171, 0.4258], ["C", "2i", 0.0874, 0.5633, 0.3257], ["C", "2i", 0.1136, 0.7032, 0.4414], ["C", "2i", 0.1232, 0.2982, 0.2443], ["C", "2i", 0.1466, 0.4462, 0.3451], ["C", "2i", 0.1916, 0.1981, 0.2877], ["C", "2i", 0.2868, 0.2585, 0.4297], ["C", "2i", 0.3055, 0.4097, 0.5217], ["C", "2i", 0.3084, 0.9565, 0.8463], ["C", "2i", 0.3615, 0.1723, 0.4809], ["C", "2i", 0.3739, 0.2157, 0.9897], ["C", "2i", 0.3955, 0.4752, 0.6613], ["C", "2i", 0.3979, 0.857, 0.1045], ["C", "2i", 0.4504, 0.2361, 0.6186], ["C", "2i", 0.4671, 0.3879, 0.7087], ["C", "2i", 0.4524, 0.7412, 0.0224], ["C", "2i", 0.479, 0.9892, 0.8277], ["O", "2i", 0.0428, 0.2421, 0.1138], ["O", "2i", 0.1668, 0.0618, 0.199], ["O", "2i", 0.2371, 0.498, 0.4795]], "relaxed_in": "r²SCAN+rVV10", "starting_structure": "a measured one from the Crystallography Open Database"}, "ground_state": {"method": "r²SCAN+rVV10", "program": "dft", "energy_above_hull_meV_per_atom": 215, "band_gap_eV": 0.69, "magnetic_order": "ferromagnetic", "kind_of_order_is_decided_in_this_method": false}, "notes_on_the_results": {"notes": ["The valence top is in the majority spin, and the conduction bottom in the other.", "The remaining notes are on the crystal's structure and ground state.", "Its volume ends 7% smaller than in the measured structure from which it began. The calculation leaves out thermal and zero-point expansion.", "The magnetic order is undecided, since the lowest states are too close to rank with confidence. The spins lie 8.2 Å or more apart and hardly couple, so they would be paramagnetic at all but the lowest temperatures."]}, "run_times": {"this_property": ["HSE06 single point with band energies (77 atoms, 12 k-points, bands at 7 k-points, spin-polarised): 1.8 min on 32 vCPUs (Intel Xeon)."]}}